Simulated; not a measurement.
{"material": "SrHf₀.₂₅Ge₀.₇₅O₃/K₀.₅Na₀.₅NbO₃ on SrTiO₃(001)", "family": "junctions of perovskite oxides", "design": {"substrate": "SrTiO3", "face": "001", "first": "SrHf0.25Ge0.75O3", "second": "K0.5Na0.5NbO3"}, "junction": "SrHf₀.₂₅Ge₀.₇₅O₃/K₀.₅Na₀.₅NbO₃ on SrTiO₃(001)", "structure": "perovskite", "substrate": "SrTiO₃", "face": "(001)", "method": {"program": "dft", "version": "0.2.0 for most permittivities and relaxations of superlattices", "settings": "PAW at 520 eV. Each layer is relaxed in r²SCAN as a strained bulk crystal. Its band edges are those of a dielectric-dependent hybrid, which is PBE0 with its share of exact exchange set once to the inverse of the layer's electronic permittivity in r²SCAN. r²SCAN adds the shifts from a finer k-mesh and from spin–orbit coupling. The potentials at the atoms of an r²SCAN superlattice line up the two layers, whose middles are held while the interfaces relax, and the barriers are the mean of its two interfaces'."}, "check_against_measurements": {"summary": "The barrier for holes was compared with five measured junctions (Schafranek et al., 2011; Treske et al., 2015; Baniecki et al., 2017; Kim et al., 2019; Hoffmann et al., 2026), which are too few for a verdict. Two of the five are photoemission values that their authors think 0.3 and 0.4 eV too small, and two more junctions were left out since laboratories disagree. Its mean error was 0.58 eV in a value, more than the measured values' mean size of 0.34 eV, and 0.43 eV in a change between two junctions, which beats predicting no change (0.73 eV) only through one of the five. Two barriers calculated as 1.1 eV were measured as 0.16 and 0.30 eV, and one calculated as −0.54 eV as 0.15 eV. HSE06, which hadn't been chosen beforehand, did better on the same five, with 0.37 eV in a value and 0.16 eV in a change. The barrier for electrons did worse than predicting no change, with a mean error of 1.2 eV on six junctions, whose values were derived from valence offsets and gaps, or from tunnelling fits that their authors call underestimates (Kim et al., 2017 and 2019; Cho et al., 2021). Alloys and the gaps are unchecked.", "properties": {"barrier for holes": {"bar": "missed, with too few cases, an error in a change of 0.43 eV, against a bar of 0.35 and 0.73 for predicting no change, and an error in a value of 0.58 eV, against a bar of 0.17", "least_change_taken_as_resolved": "0.75 eV"}}, "failed": {"barrier for electrons": "an error in a change of 0.83 eV, against a bar of 0.13 and 0.27 for predicting no change"}}, "warnings": "An alloy is one small ordered cell, the interfaces are undoped, and the atoms don't vibrate. Whether a layer could be grown, or would relax its strain, separate or take another structure, is untested. Each bulk layer keeps a centre of inversion, so a ferroelectric is calculated unpolarised. The superlattice's free planes can polarise. In five junctions with a titanate, barring their moves in the plane changed the r²SCAN line-up by up to 0.05 eV. Relaxed in the DFT code's r²SCAN, eleven alloys' lattice constants lay from 0.1% below to 0.8% above the interpolated ones, so an alloy's strains can be out by that much. Two B cations in equal amounts are in rock-salt order, whose gap may be far from a random alloy's. The layers share an AO plane at one interface and a BO₂ plane at the other, and the barriers are the mean of the two. Those planes leave no charge even where the cations' valences differ, so any electron gas is left out.", "definitions": "The barrier for electrons is the second layer's conduction edge less the first's, and that for holes is the first's valence edge less the second's. Of the four methods, the last is the result, and the only one that the check against measurements speaks of. The substrate only sets the lattice in the plane. Strain is positive under tension, against a lattice that in an alloy is interpolated linearly between calculated ones.", "barriers_from_the_first_layer_into_the_second_eV": {"r²SCAN": {"electrons": -1.203, "holes": 0.48}, "HSE06": {"electrons": -1.27, "holes": 0.365}, "dielectric-dependent hybrid": {"electrons": -1.416, "holes": -0.018}, "that hybrid with spin–orbit coupling": {"electrons": -1.443, "holes": -0.013}}, "calculated_alignment": "between straddling and staggered, as one barrier is under 0.1 eV", "layers": [{"material": "SrHf₀.₂₅Ge₀.₇₅O₃", "is_an_ordered_model_of_an_alloy": true, "strains_along_the_cell_vectors_in_the_plane_percent": [0.84, 0.84], "principal_strains_in_the_plane_percent": [0.84, 0.84], "strain_along_the_growth_percent": -0.07, "mean_bonds_A": {"Hf–O": 2.047, "Ge–O": 1.916}, "mean_B_O_B_angles_degrees": {"in the plane": 174.9, "across the plane": 180.0}, "electronic_permittivity_r2scan": 4.11, "share_of_exact_exchange": 0.244, "orbitals_of_the_edges_r2scan": {"valence": {"O 2p": 0.999}, "conduction": {"O 2s": 0.197, "O 2p": 0.201, "Hf 6s": 0.042, "Hf 5d": 0.006, "Ge 4s": 0.532, "Sr 5s": 0.014}}, "gap_eV": {"r²SCAN": 2.823, "HSE06": 3.896, "dielectric-dependent hybrid": 4.569, "that hybrid with spin–orbit coupling": 4.566}, "structure_before_relaxing_A": {"symbols": ["O", "O", "O", "O", "O", "O", "O", "O", "O", "O", "O", "O", "Hf", "Ge", "Ge", "Ge", "Sr", "Sr", "Sr", "Sr"], "cell": [[5.524, 0.0, 0.0], [0.0, 5.524, 0.0], [0.0, 0.0, 7.709223]], "positions": [[1.2429, 1.5191, -0.192707], [4.0049, 1.2429, 0.192707], [1.5191, 4.2811, -0.192707], [4.2811, 4.0049, 0.192707], [0.276233, 0.0, 1.927306], [2.485767, 2.762, 1.927306], [1.2429, 1.5191, 4.047319], [4.0049, 1.2429, 3.661904], [1.5191, 4.2811, 4.047319], [4.2811, 4.0049, 3.661904], [-0.276233, 0.0, 5.781917], [3.038233, 2.762, 5.781917], [0.0, 0.0, 0.0], [2.762, 2.762, 0.0], [0.0, 0.0, 3.854612], [2.762, 2.762, 3.854612], [2.762, 0.0, 1.927306], [0.0, 2.762, 1.927306], [2.762, 0.0, 5.781917], [0.0, 2.762, 5.781917]]}, "structure_after_relaxing_A": {"symbols": ["O", "O", "O", "O", "O", "O", "O", "O", "O", "O", "O", "O", "Hf", "Ge", "Ge", "Ge", "Sr", "Sr", "Sr", "Sr"], "cell": [[5.524, 0.0, 0.0], [0.0, 5.524, 0.0], [8e-06, 0.000177, 7.742404]], "positions": [[1.344787, 1.547359, 7.742261], [3.97682, 1.344777, -0.000172], [1.547188, 4.1794, 7.742576], [4.179221, 3.976818, 0.000143], [-7e-06, 0.000295, 2.042218], [2.761966, 2.761695, 1.988212], [1.404244, 1.359379, 3.871445], [4.164709, 1.404327, 3.871391], [1.359299, 4.11985, 3.871013], [4.119764, 4.164799, 3.87096], [5.524016, -0.000118, 5.700186], [2.762043, 2.762482, 5.754192], [-0.0, 0.0, -0.0], [2.762, 2.762, -0.0], [4e-06, 8.9e-05, 3.871202], [2.762004, 2.762089, 3.871202], [2.762058, 4.6e-05, 2.020605], [2.2e-05, 2.762008, 2.020567], [2.76195, 0.000131, 5.7218], [-1.4e-05, 2.762169, 5.721837]]}}, {"material": "K₀.₅Na₀.₅NbO₃", "is_an_ordered_model_of_an_alloy": true, "strains_along_the_cell_vectors_in_the_plane_percent": [-0.86, -0.86], "principal_strains_in_the_plane_percent": [-0.86, -0.86], "strain_along_the_growth_percent": 1.18, "mean_bonds_A": {"Nb–O": 1.977}, "mean_B_O_B_angles_degrees": {"in the plane": 167.0, "across the plane": 170.6}, "electronic_permittivity_r2scan": 5.58, "share_of_exact_exchange": 0.179, "orbitals_of_the_edges_r2scan": {"valence": {"O 2p": 0.998}, "conduction": {"O 2p": 0.012, "Nb 4d": 0.988}}, "gap_eV": {"r²SCAN": 2.1, "HSE06": 2.992, "dielectric-dependent hybrid": 3.136, "that hybrid with spin–orbit coupling": 3.11}, "structure_before_relaxing_A": {"symbols": ["O", "O", "O", "O", "O", "O", "O", "O", "O", "O", "O", "O", "Nb", "Nb", "Nb", "Nb", "K", "Na", "K", "Na"], "cell": [[5.524, 0.0, 0.0], [0.0, 5.524, 0.0], [0.0, 0.0, 7.921012]], "positions": [[1.2429, 1.5191, -0.198025], [4.0049, 1.2429, 0.198025], [1.5191, 4.2811, -0.198025], [4.2811, 4.0049, 0.198025], [0.2762, 0.0, 1.980253], [2.4858, 2.762, 1.980253], [1.2429, 1.5191, 4.158531], [4.0049, 1.2429, 3.762481], [1.5191, 4.2811, 4.158531], [4.2811, 4.0049, 3.762481], [-0.2762, 0.0, 5.940759], [3.0382, 2.762, 5.940759], [0.0, 0.0, 0.0], [2.762, 2.762, 0.0], [0.0, 0.0, 3.960506], [2.762, 2.762, 3.960506], [2.762, 0.0, 1.980253], [0.0, 2.762, 1.980253], [2.762, 0.0, 5.940759], [0.0, 2.762, 5.940759]]}, "structure_after_relaxing_A": {"symbols": ["O", "O", "O", "O", "O", "O", "O", "O", "O", "O", "O", "O", "Nb", "Nb", "Nb", "Nb", "K", "Na", "K", "Na"], "cell": [[5.524, 0.0, 0.0], [0.0, 5.524, 0.0], [0.0, 0.0, 7.97265]], "positions": [[1.229805, 1.532204, 7.80668], [4.019545, 1.257554, 0.00034], [1.504455, 4.266446, 7.972309], [4.294195, 3.991796, 0.165969], [0.086531, 0.139496, 1.993162], [2.622087, 2.675899, 1.993162], [1.229805, 1.532204, 4.152294], [4.019545, 1.257554, 3.985984], [1.504455, 4.266446, 3.986665], [4.294195, 3.991796, 3.820356], [5.437469, -0.139496, 5.979487], [2.901913, 2.848101, 5.979487], [-0.0, 0.0, 0.0], [2.762, 2.762, 0.0], [-0.0, 0.0, 3.986325], [2.762, 2.762, 3.986325], [2.787848, -0.02588, 1.993162], [0.032232, 2.729643, 1.993162], [2.736152, 0.02588, 5.979487], [-0.032232, 2.794357, 5.979487]]}}], "superlattice": {"thicknesses_A": {"K₀.₅Na₀.₅NbO₃": 21.9, "SrHf₀.₂₅Ge₀.₇₅O₃": 25.2}, "atoms_held": [1, 3, 6, 8, 11, 14, 17, 20, 23, 26, 29, 31, 34, 36, 39, 42, 45, 48, 51, 53, 56, 59, 63, 66, 70, 73, 76, 79, 82, 85, 89, 92, 95, 98, 102, 105, 108, 111, 115, 118], "structure_before_relaxing_A": {"symbols": ["O", "O", "O", "O", "O", "O", "O", "O", "O", "O", "O", "O", "O", "O", "O", "O", "O", "O", "O", "O", "O", "O", "O", "O", "O", "O", "O", "O", "O", "O", "O", "O", "O", "Nb", "Nb", "Nb", "Nb", "Nb", "Nb", "Nb", "Nb", "Nb", "Nb", "Nb", "K", "K", "K", "Na", "Na", "Na", "K", "K", "Na", "Na", "Na", "O", "O", "O", "O", "O", "O", "O", "O", "O", "O", "O", "O", "O", "O", "O", "O", "O", "O", "O", "O", "O", "O", "O", "O", "O", "O", "O", "O", "O", "O", "O", "O", "O", "O", "O", "O", "O", "O", "O", "Hf", "Hf", "Hf", "Ge", "Ge", "Ge", "Ge", "Ge", "Ge", "Ge", "Ge", "Ge", "Ge", "Sr", "Sr", "Sr", "Sr", "Sr", "Sr", "Sr", "Sr", "Sr", "Sr", "Sr", "Sr", "Sr"], "cell": [[5.524, 0.0, 0.0], [0.0, 5.524, 0.0], [2.6e-05, 0.000575, 47.0876]], "positions": [[1.229831, 1.532779, 46.921631], [1.229805, 1.532204, 7.80668], [1.229805, 1.532204, 15.77933], [4.019545, 1.257554, 7.97299], [4.019545, 1.257554, 15.94564], [1.504481, 4.267021, 47.08726], [1.504455, 4.266446, 7.972309], [1.504455, 4.266446, 15.944959], [4.294195, 3.991796, 8.138619], [4.294195, 3.991796, 16.111269], [0.086531, 0.139496, 1.993162], [0.086531, 0.139496, 9.965812], [0.086531, 0.139496, 17.938462], [2.622087, 2.675899, 1.993162], [2.622087, 2.675899, 9.965812], [2.622087, 2.675899, 17.938462], [1.229805, 1.532204, 4.152294], [1.229805, 1.532204, 12.124944], [1.229805, 1.532204, 20.097594], [4.019545, 1.257554, 3.985984], [4.019545, 1.257554, 11.958634], [4.019545, 1.257554, 19.931284], [1.504455, 4.266446, 3.986665], [1.504455, 4.266446, 11.959315], [1.504455, 4.266446, 19.931965], [4.294195, 3.991796, 3.820356], [4.294195, 3.991796, 11.793006], [4.294195, 3.991796, 19.765656], [5.437469, 5.384504, 5.979487], [5.437469, 5.384504, 13.952137], [2.901913, 2.848101, 5.979487], [2.901913, 2.848101, 13.952137], [2.901913, 2.848101, 21.924787], [0.0, 0.0, 0.0], [5.524, 5.524, 7.97265], [5.524, 5.524, 15.9453], [2.762, 2.762, 7.97265], [2.762, 2.762, 15.9453], [5.524, 5.524, 3.986325], [5.524, 5.524, 11.958975], [5.524, 5.524, 19.931625], [2.762, 2.762, 3.986325], [2.762, 2.762, 11.958975], [2.762, 2.762, 19.931625], [2.787848, 5.49812, 1.993162], [2.787848, 5.49812, 9.965812], [2.787848, 5.49812, 17.938462], [0.032232, 2.729643, 1.993162], [0.032232, 2.729643, 9.965812], [0.032232, 2.729643, 17.938462], [2.736152, 0.02588, 5.979487], [2.736152, 0.02588, 13.952137], [5.491768, 2.794357, 5.979487], [5.491768, 2.794357, 13.952137], [5.491768, 2.794357, 21.924787], [1.344781, 1.547226, 23.860245], [1.344789, 1.547403, 31.602649], [1.344797, 1.54758, 39.345053], [3.976822, 1.344821, 23.860216], [3.97683, 1.344998, 31.60262], [3.976838, 1.345175, 39.345024], [3.976846, 1.345352, 47.087428], [1.547182, 4.179267, 23.86056], [1.54719, 4.179444, 31.602964], [1.547198, 4.179621, 39.345368], [4.179223, 3.976862, 23.860531], [4.179231, 3.977039, 31.602935], [4.179239, 3.977216, 39.345339], [4.179221, 3.976818, 0.000143], [5.523995, 0.000339, 25.902606], [5.524003, 0.000516, 33.64501], [5.524011, 0.000693, 41.387414], [2.761968, 2.761739, 25.8486], [2.761976, 2.761916, 33.591004], [2.761984, 2.762093, 41.333408], [1.404246, 1.359423, 27.731833], [1.404254, 1.3596, 35.474237], [1.404262, 1.359777, 43.216641], [4.164711, 1.404371, 27.731779], [4.164719, 1.404548, 35.474183], [4.164727, 1.404725, 43.216587], [1.359301, 4.119894, 27.731401], [1.359309, 4.120071, 35.473805], [1.359317, 4.120248, 43.216209], [4.119766, 4.164843, 27.731348], [4.119774, 4.16502, 35.473752], [4.119782, 4.165197, 43.216156], [5.52401, 5.523749, 21.81817], [1.8e-05, 5.523926, 29.560574], [2.6e-05, 5.524103, 37.302978], [3.4e-05, 5.52428, 45.045382], [2.762045, 2.762526, 29.61458], [2.762053, 2.762703, 37.356984], [2.762061, 2.76288, 45.099388], [5.524002, 5.524044, 23.860388], [5.52401, 5.524221, 31.602792], [5.524018, 5.524398, 39.345196], [2.762002, 2.762044, 23.860388], [2.76201, 2.762221, 31.602792], [2.762018, 2.762398, 39.345196], [2.762, 2.762, -0.0], [5.524006, 5.524133, 27.73159], [5.524014, 5.52431, 35.473994], [5.524022, 5.524487, 43.216398], [2.762006, 2.762133, 27.73159], [2.762014, 2.76231, 35.473994], [2.762022, 2.762487, 43.216398], [2.76206, 5.52409, 25.880993], [2.762068, 5.524267, 33.623397], [2.762076, 5.524444, 41.365801], [2.4e-05, 2.762052, 25.880955], [3.2e-05, 2.762229, 33.623359], [4e-05, 2.762406, 41.365763], [2.761944, 5.523998, 21.839784], [2.761952, 5.524175, 29.582188], [2.76196, 5.524352, 37.324592], [2.761968, 5.524529, 45.066996], [5.523988, 2.762213, 29.582225], [5.523996, 2.76239, 37.324629], [5.524004, 2.762567, 45.067033]]}, "structure_after_relaxing_A": {"symbols": ["O", "O", "O", "O", "O", "O", "O", "O", "O", "O", "O", "O", "O", "O", "O", "O", "O", "O", "O", "O", "O", "O", "O", "O", "O", "O", "O", "O", "O", "O", "O", "O", "O", "Nb", "Nb", "Nb", "Nb", "Nb", "Nb", "Nb", "Nb", "Nb", "Nb", "Nb", "K", "K", "K", "Na", "Na", "Na", "K", "K", "Na", "Na", "Na", "O", "O", "O", "O", "O", "O", "O", "O", "O", "O", "O", "O", "O", "O", "O", "O", "O", "O", "O", "O", "O", "O", "O", "O", "O", "O", "O", "O", "O", "O", "O", "O", "O", "O", "O", "O", "O", "O", "O", "Hf", "Hf", "Hf", "Ge", "Ge", "Ge", "Ge", "Ge", "Ge", "Ge", "Ge", "Ge", "Ge", "Sr", "Sr", "Sr", "Sr", "Sr", "Sr", "Sr", "Sr", "Sr", "Sr", "Sr", "Sr", "Sr"], "cell": [[5.524, 0.0, 0.0], [0.0, 5.524, 0.0], [2.6e-05, 0.000575, 47.0876]], "positions": [[1.40595, 1.409834, 47.004567], [1.229805, 1.532204, 7.80668], [1.208158, 1.571278, 15.750685], [4.019545, 1.257554, 7.97299], [4.03748, 1.292942, 15.955684], [1.399014, 4.104906, 47.040774], [1.504455, 4.266446, 7.972309], [1.53107, 4.313293, 15.936686], [4.294195, 3.991796, 8.138619], [4.297353, 4.01795, 16.120788], [0.033745, 0.032126, 1.975315], [0.086531, 0.139496, 9.965812], [0.119957, 0.190465, 17.925532], [2.713522, 2.726902, 1.93203], [2.622087, 2.675899, 9.965812], [2.595727, 2.677702, 17.933953], [1.230818, 1.500938, 4.064258], [1.229805, 1.532204, 12.124944], [1.216631, 1.574006, 20.134308], [3.990489, 1.187907, 3.962223], [4.019545, 1.257554, 11.958634], [3.962657, 1.167295, 19.963259], [1.519843, 4.246013, 3.959598], [1.504455, 4.266446, 11.959315], [1.652207, 4.3867, 19.979115], [4.352322, 3.923973, 3.857253], [4.294195, 3.991796, 11.793006], [4.403282, 3.900129, 19.677587], [5.450247, 5.382806, 5.971283], [5.437469, 5.384504, 13.952137], [2.876506, 2.825563, 5.964388], [2.901913, 2.848101, 13.952137], [2.928372, 2.877811, 21.902166], [0.000836, 0.004568, 0.065406], [5.524, 5.524, 7.97265], [5.518248, 5.447036, 15.924832], [2.762, 2.762, 7.97265], [2.724086, 2.691196, 15.961114], [5.514918, 5.590763, 4.023032], [5.524, 5.524, 11.958975], [5.479898, 5.439644, 19.869392], [2.792565, 2.835401, 3.896144], [2.762, 2.762, 11.958975], [2.70331, 2.725273, 19.985218], [2.763991, 5.531289, 1.92242], [2.787848, 5.49812, 9.965812], [2.793824, 5.475355, 17.912074], [0.041942, 2.813787, 1.912938], [0.032232, 2.729643, 9.965812], [-0.033135, 2.622781, 17.872298], [2.730592, 0.036714, 5.97282], [2.736152, 0.02588, 13.952137], [5.519739, 2.839812, 5.95812], [5.491768, 2.794357, 13.952137], [5.462241, 2.758877, 22.072024], [1.426548, 1.475254, 23.745193], [1.344789, 1.547403, 31.602649], [1.337387, 1.554188, 39.351798], [4.043074, 1.413418, 23.895009], [3.97683, 1.344998, 31.60262], [3.969007, 1.337934, 39.359322], [4.123589, 1.416252, 47.039797], [1.49036, 4.122787, 23.892932], [1.54719, 4.179444, 31.602964], [1.553597, 4.184987, 39.360053], [4.091013, 4.071856, 24.030343], [4.179231, 3.977039, 31.602935], [4.184402, 3.969626, 39.367848], [4.123071, 4.105158, -0.011429], [5.588569, 0.061049, 25.920376], [5.524003, 0.000516, 33.64501], [5.534542, 0.011113, 41.414395], [2.67326, 2.67543, 25.867382], [2.761976, 2.761916, 33.591004], [2.748434, 2.748408, 41.362988], [1.395668, 1.364717, 27.821748], [1.404254, 1.3596, 35.474237], [1.393882, 1.369216, 43.277773], [4.153115, 1.394193, 27.74122], [4.164719, 1.404548, 35.474183], [4.153637, 1.393116, 43.254602], [1.366975, 4.122953, 27.743994], [1.359309, 4.120071, 35.473805], [1.369616, 4.13083, 43.254399], [4.125366, 4.148331, 27.673011], [4.119774, 4.16502, 35.473752], [4.12963, 4.155022, 43.230714], [5.411287, 5.360336, 21.829218], [-0.031532, 5.493072, 29.56498], [2.6e-05, 5.524103, 37.302978], [-0.019094, 5.506224, 45.103279], [2.792679, 2.791519, 29.625111], [2.762053, 2.762703, 37.356984], [2.78491, 2.785939, 45.14541], [5.51946, 5.521371, 23.873661], [5.52401, 5.524221, 31.602792], [5.524363, 5.524509, 39.359467], [2.767133, 2.770683, 23.91639], [2.76201, 2.762221, 31.602792], [2.760773, 2.760904, 39.355639], [2.760916, 2.75967, 0.021764], [5.530758, 5.52854, 27.740213], [5.524014, 5.52431, 35.473994], [5.522914, 5.522961, 43.257135], [2.751713, 2.750229, 27.74797], [2.762014, 2.76231, 35.473994], [2.763181, 2.762259, 43.24819], [2.762764, 5.520524, 25.904671], [2.762068, 5.524267, 33.623397], [2.761224, 5.524525, 41.395809], [-0.002062, 2.762211, 25.882218], [3.2e-05, 2.762229, 33.623359], [0.001753, 2.76088, 41.397323], [2.741418, 5.537132, 22.02353], [2.768018, 5.512752, 29.591194], [2.76196, 5.524352, 37.324592], [2.763033, 5.52033, 45.116452], [5.514976, 2.765303, 29.587258], [5.523996, 2.76239, 37.324629], [5.52269, 2.764311, 45.124809]]}}, "run_times": ["r²SCAN relaxation of a strained layer in the DFT code, 4 runs (20 atoms): 41 to 56 s each on 16 vCPUs (AMD EPYC, Intel Xeon).", "r²SCAN bands and permittivity of a strained layer in the DFT code, 2 runs (20 atoms): 146 to 180 s each on 16 vCPUs (Intel Xeon).", "r²SCAN, HSE06, dielectric-dependent hybrid and spin–orbit levels of a strained layer in the DFT code, 2 runs (20 atoms): 89 to 147 s each on 16 vCPUs (AMD EPYC).", "r²SCAN relaxation of the superlattice (120 atoms): 268 s on 16 vCPUs (AMD EPYC)."]}